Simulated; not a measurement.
{"material": "Li(110) on Re-ended ReB₂(0001) (rhenium diboride structure)", "family": "metal films on borides", "design": {"metal": "Li(110)", "substrate": "ReB2(0001):Re"}, "interface": "Li(110) on Re-ended ReB₂(0001) (rhenium diboride structure)", "metal_structure": "bcc", "model": "A clean film on a clean face, at 0 K. It is strained to a common cell with at least six of its atoms to a layer, and never to a smaller one or a multiple of that, even where the two lattices match, so it usually meets the face at many different sites. The work of adhesion is the work to part them, or twice the metal's surface energy if that is less. The contact angle follows from it by the Young–Dupré equation.", "method": "r²SCAN+rVV10 with PAW at 450 eV, in the DFT code. The learned potential PET-MAD searched for the face's reconstruction and the film's placing, and DFT relaxed the lowest that it found, with the ceramic's lower half held and the film's outer layers rigid. There is no dipole correction. Each material's crystal and surface energy, and an insulator's band edges, were calculated once beforehand, and aren't among this design's timed runs.", "check_against_measurements": {"summary": "The work of adhesion was compared with published wetting, mostly read at second hand (Samsonov 1973, Passerone 2006 and 2007, and others). Nearly all is of liquid drops, whose works were divided by 0.78, the median ratio of the liquids' measured tensions to the calculated surface energies. On 18 pairs, changes were 1.21 J/m² off, against 1.36 for predicting none. All 18 were calculated to wet fully, though 13 were measured at over 90°, perhaps on oxidised faces. Each value is then twice the metal's surface energy, whatever the substrate. With one disputed pair, Cu on TiB₂, the method is no better than predicting no change. The height is unchecked. Those pairs are all on TiB₂, ZrB₂ and HfB₂, so the other borides are unchecked, as are films of Sb, Bi and compounds.", "properties": {"work of adhesion": {"bar": "missed, with an error in a change of 1.21 J/m² where at most 0.45 was allowed, and 55% of signs right where 80% were needed", "least_change_taken_as_resolved": "1.3 J/m²"}}}, "warnings": ["This face's ending names its highest atoms, or an ionic crystal's highest cation, which needn't make up its whole outer plane."], "work_of_adhesion_J_per_m2": 1.1, "work_to_part_J_per_m2": 2.13, "work_to_part_before_sides_relax_J_per_m2": 2.3, "work_to_part_by_PET_MAD_J_per_m2": 2.48, "given_back_as_sides_relax_J_per_m2": {"film": 0.1, "ceramic": 0.07}, "contact_angle_degrees": 0, "metal_surface_energy_J_per_m2": 0.55, "ceramic_surface_energy_mean_of_both_faces_J_per_m2": 4.27, "first_layer_above_highest_ceramic_atom_angstrom": 2.36, "first_layer_to_nearest_ceramic_atom": {"Li–Re": {"least_angstrom": 2.7, "mean_angstrom": 2.74, "film_atoms": 7, "film_atoms_near_the_least": 7, "near_means_within_angstrom": 0.35}, "Li–B": {"least_angstrom": 3.89, "mean_angstrom": 3.97, "film_atoms": 7, "film_atoms_near_the_least": 7, "near_means_within_angstrom": 0.35}}, "in_the_top_angstrom_of_a_cell_of_the_bare_face": "1 Re", "area_angstrom2": 58.2, "film_principal_strains": [0.0424, -0.0661], "angle_as_laid_between_film_shortest_in_plane_bond_and_face_shortest_repeat_degrees": 13.9, "k_mesh": [4, 3, 1], "crystals": ["ReB₂ is indexed in P63/mmc, with a = 2.897 Å, c = 7.457 Å, as DFT relaxed it. It started from the Crystallography Open Database's entry 2310090, which PET-MAD relaxed first."], "structure_relaxed_by_PET_MAD": {"cell_angstrom": [[-2.897, -5.018, 0.0], [8.692, -5.018, 0.0], [0.0, 0.0, 33.624]], "elements": ["Re", "Re", "Re", "Re", "Re", "Re", "Re", "Re", "B", "B", "B", "B", "B", "B", "B", "B", "B", "B", "B", "B", "B", "B", "B", "B", "Re", "Re", "Re", "Re", "Re", "Re", "Re", "Re", "B", "B", "B", "B", "B", "B", "B", "B", "B", "B", "B", "B", "B", "B", "B", "B", "Re", "Re", "Re", "Re", "Re", "Re", "Re", "Re", "B", "B", "B", "B", "B", "B", "B", "B", "B", "B", "B", "B", "B", "B", "B", "B", "Re", "Re", "Re", "Re", "Re", "Re", "Re", "Re", "B", "B", "B", "B", "B", "B", "B", "B", "B", "B", "B", "B", "B", "B", "B", "B", "Li", "Li", "Li", "Li", "Li", "Li", "Li", "Li", "Li", "Li", "Li", "Li", "Li", "Li", "Li", "Li", "Li", "Li", "Li", "Li", "Li", "Li", "Li", "Li", "Li", "Li", "Li", "Li"], "positions_angstrom": [[7.283, -5.883, 18.276], [5.737, -8.357, 18.285], [-0.041, -3.385, 18.284], [2.88, -3.318, 18.262], [1.462, -0.842, 18.278], [1.519, -5.88, 18.27], [4.368, -5.832, 18.278], [5.766, -3.35, 18.273], [5.801, -6.693, 16.862], [7.231, -4.197, 16.86], [-1.472, -4.187, 16.864], [1.443, -4.188, 16.868], [0.012, -1.696, 16.862], [2.912, -1.662, 16.859], [2.92, -6.698, 16.847], [4.335, -4.178, 16.851], [7.248, -5.864, 16.136], [5.786, -8.367, 16.142], [-0.005, -3.356, 16.143], [2.891, -3.342, 16.136], [1.45, -0.84, 16.138], [1.457, -5.854, 16.139], [4.353, -5.853, 16.137], [5.794, -3.35, 16.134], [5.796, -6.694, 14.63], [7.243, -4.186, 14.63], [-1.451, -4.185, 14.632], [1.448, -4.184, 14.632], [0.003, -1.679, 14.631], [2.901, -1.672, 14.63], [2.902, -6.692, 14.628], [4.345, -4.182, 14.628], [7.243, -5.858, 13.111], [5.793, -8.366, 13.111], [-0.002, -3.349, 13.112], [2.895, -3.346, 13.111], [1.448, -0.839, 13.112], [1.448, -5.856, 13.111], [4.346, -5.856, 13.11], [5.794, -3.348, 13.11], [5.794, -6.692, 12.396], [7.242, -4.183, 12.396], [-1.45, -4.183, 12.397], [1.447, -4.183, 12.397], [-0.001, -1.674, 12.397], [2.896, -1.673, 12.396], [2.896, -6.692, 12.396], [4.344, -4.182, 12.395], [7.243, -5.855, 10.878], [5.794, -8.364, 10.878], [0.0, -3.346, 10.878], [2.897, -3.346, 10.878], [1.449, -0.836, 10.878], [1.449, -5.855, 10.878], [4.346, -5.855, 10.878], [5.794, -3.346, 10.878], [5.795, -6.691, 9.368], [7.243, -4.182, 9.368], [-1.448, -4.182, 9.368], [1.449, -4.182, 9.368], [0.0, -1.673, 9.368], [2.898, -1.673, 9.368], [2.898, -6.691, 9.368], [4.346, -4.182, 9.368], [7.244, -5.855, 8.676], [5.795, -8.364, 8.676], [0.0, -3.346, 8.676], [2.898, -3.346, 8.676], [1.449, -0.837, 8.676], [1.449, -5.855, 8.676], [4.346, -5.855, 8.676], [5.795, -3.346, 8.676], [5.795, -6.692, 7.167], [7.244, -4.182, 7.167], [-1.448, -4.182, 7.167], [1.45, -4.182, 7.167], [0.001, -1.673, 7.167], [2.898, -1.673, 7.167], [2.898, -6.692, 7.167], [4.347, -4.182, 7.167], [5.795, -5.019, 5.5], [4.347, -7.528, 5.5], [-1.448, -2.51, 5.5], [1.45, -2.51, 5.5], [0.001, -0.001, 5.5], [0.001, -5.019, 5.5], [2.898, -5.019, 5.5], [4.347, -2.51, 5.5], [4.347, -5.856, 5.547], [5.796, -3.346, 5.547], [5.796, -8.364, 5.547], [0.001, -3.346, 5.547], [7.244, -5.856, 5.547], [1.45, -0.837, 5.547], [1.45, -5.856, 5.547], [2.898, -3.346, 5.547], [3.248, -9.973, 20.547], [3.826, -7.152, 20.599], [0.869, -9.056, 20.656], [5.963, -10.035, 20.553], [7.1, -7.534, 20.568], [8.941, -10.436, 20.597], [7.072, -12.672, 20.545], [2.259, -10.675, 23.24], [2.131, -7.794, 23.172], [2.224, -4.907, 23.17], [5.16, -11.34, 23.216], [5.032, -8.499, 23.158], [7.99, -12.049, 23.266], [7.954, -9.174, 23.194], [3.671, -9.586, 25.668], [3.671, -6.718, 25.668], [0.774, -8.869, 25.668], [6.568, -10.303, 25.668], [6.568, -7.435, 25.668], [9.466, -11.02, 25.668], [6.568, -13.17, 25.668], [2.223, -10.661, 28.124], [2.223, -7.794, 28.124], [2.223, -4.926, 28.124], [5.12, -11.378, 28.124], [5.12, -8.511, 28.124], [8.017, -12.095, 28.124], [8.017, -9.228, 28.124]]}, "structure_relaxed_by_DFT": {"cell_angstrom": [[-2.897, -5.018, 0.0], [8.692, -5.018, 0.0], [0.0, 0.0, 33.624]], "elements": ["Re", "Re", "Re", "Re", "Re", "Re", "Re", "Re", "B", "B", "B", "B", "B", "B", "B", "B", "B", "B", "B", "B", "B", "B", "B", "B", "Re", "Re", "Re", "Re", "Re", "Re", "Re", "Re", "B", "B", "B", "B", "B", "B", "B", "B", "B", "B", "B", "B", "B", "B", "B", "B", "Re", "Re", "Re", "Re", "Re", "Re", "Re", "Re", "B", "B", "B", "B", "B", "B", "B", "B", "B", "B", "B", "B", "B", "B", "B", "B", "Re", "Re", "Re", "Re", "Re", "Re", "Re", "Re", "B", "B", "B", "B", "B", "B", "B", "B", "B", "B", "B", "B", "B", "B", "B", "B", "Li", "Li", "Li", "Li", "Li", "Li", "Li", "Li", "Li", "Li", "Li", "Li", "Li", "Li", "Li", "Li", "Li", "Li", "Li", "Li", "Li", "Li", "Li", "Li", "Li", "Li", "Li", "Li"], "positions_angstrom": [[7.307, -5.897, 18.274], [5.705, -8.351, 18.279], [-0.081, -3.415, 18.285], [2.894, -3.262, 18.256], [1.5, -0.832, 18.276], [1.536, -5.861, 18.257], [4.388, -5.84, 18.27], [5.749, -3.321, 18.263], [5.813, -6.69, 16.852], [7.214, -4.205, 16.857], [-1.492, -4.184, 16.853], [1.45, -4.164, 16.868], [0.027, -1.699, 16.863], [2.926, -1.639, 16.838], [2.935, -6.687, 16.832], [4.33, -4.176, 16.845], [7.256, -5.866, 16.136], [5.776, -8.365, 16.137], [-0.007, -3.355, 16.143], [2.889, -3.334, 16.13], [1.449, -0.839, 16.135], [1.47, -5.837, 16.129], [4.362, -5.844, 16.129], [5.792, -3.35, 16.125], [5.802, -6.69, 14.609], [7.236, -4.191, 14.61], [-1.458, -4.183, 14.614], [1.448, -4.176, 14.61], [0.009, -1.683, 14.613], [2.904, -1.662, 14.608], [2.912, -6.691, 14.607], [4.342, -4.18, 14.607], [7.246, -5.858, 13.104], [5.792, -8.365, 13.104], [-0.002, -3.348, 13.104], [2.896, -3.341, 13.104], [1.449, -0.836, 13.104], [1.453, -5.852, 13.104], [4.35, -5.854, 13.102], [5.795, -3.346, 13.102], [5.796, -6.692, 12.375], [7.243, -4.184, 12.375], [-1.45, -4.182, 12.377], [1.449, -4.181, 12.376], [0.002, -1.675, 12.376], [2.9, -1.67, 12.375], [2.9, -6.691, 12.374], [4.345, -4.18, 12.374], [7.243, -5.855, 10.878], [5.794, -8.364, 10.878], [0.0, -3.346, 10.878], [2.897, -3.346, 10.878], [1.449, -0.836, 10.878], [1.449, -5.855, 10.878], [4.346, -5.855, 10.878], [5.794, -3.346, 10.878], [5.795, -6.691, 9.368], [7.243, -4.182, 9.368], [-1.448, -4.182, 9.368], [1.449, -4.182, 9.368], [0.0, -1.673, 9.368], [2.898, -1.673, 9.368], [2.898, -6.691, 9.368], [4.346, -4.182, 9.368], [7.244, -5.855, 8.676], [5.795, -8.364, 8.676], [0.0, -3.346, 8.676], [2.898, -3.346, 8.676], [1.449, -0.837, 8.676], [1.449, -5.855, 8.676], [4.346, -5.855, 8.676], [5.795, -3.346, 8.676], [5.795, -6.692, 7.167], [7.244, -4.182, 7.167], [-1.448, -4.182, 7.167], [1.45, -4.182, 7.167], [0.001, -1.673, 7.167], [2.898, -1.673, 7.167], [2.898, -6.692, 7.167], [4.347, -4.182, 7.167], [5.795, -5.019, 5.5], [4.347, -7.528, 5.5], [-1.448, -2.51, 5.5], [1.45, -2.51, 5.5], [0.001, -0.001, 5.5], [0.001, -5.019, 5.5], [2.898, -5.019, 5.5], [4.347, -2.51, 5.5], [4.347, -5.856, 5.547], [5.796, -3.346, 5.547], [5.796, -8.364, 5.547], [0.001, -3.346, 5.547], [7.244, -5.856, 5.547], [1.45, -0.837, 5.547], [1.45, -5.856, 5.547], [2.898, -3.346, 5.547], [3.355, -9.85, 20.589], [3.675, -7.031, 20.672], [0.778, -9.164, 20.679], [6.085, -10.07, 20.62], [6.945, -7.501, 20.638], [9.056, -10.687, 20.7], [6.936, -12.783, 20.61], [2.236, -10.687, 23.162], [2.109, -7.802, 23.098], [2.209, -4.923, 23.167], [5.116, -11.332, 23.17], [5.035, -8.496, 23.086], [7.962, -12.058, 23.229], [7.976, -9.166, 23.11], [3.664, -9.582, 25.565], [3.664, -6.714, 25.565], [0.767, -8.865, 25.565], [6.561, -10.298, 25.565], [6.561, -7.431, 25.565], [9.459, -11.015, 25.565], [6.561, -13.166, 25.565], [2.216, -10.657, 28.022], [2.216, -7.789, 28.022], [2.216, -4.922, 28.022], [5.113, -11.374, 28.022], [5.113, -8.506, 28.022], [8.01, -12.091, 28.022], [8.01, -9.223, 28.022]]}, "work_of_adhesion_is_capped": "The calculated work to part is larger than the metal's own work of cohesion, so the work of adhesion is the latter. The work to part is the interface's, and a margin of under about 0.1 J/m² doesn't settle which would break first.", "run_times": ["search of a film's placings with PET-MAD (124 atoms): 188 s on 16 vCPUs (AMD EPYC).", "r²SCAN+rVV10 relaxation of a slab, 5 runs (28 to 124 atoms): 18 to 217 s each on 16 vCPUs (AMD EPYC)."]}